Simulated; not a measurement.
{"formula": "Rh2Ge", "space_group": "Pnma", "property": "a calculation that gave no result", "of": {"calculation": "a search for hops in a learned potential", "settings": {"ion": "Rh", "by": "vacancy"}}, "method": {"name": "a search for hops in a learned potential, for the crystal as relaxed in r²SCAN", "program": "UPET 0.3.1, and the DFT code"}, "structure": {"cell": {"a": 5.496, "b": 4.009, "c": 7.574}, "sites": [["Rh", "4c", 0.0301, 0.25, 0.2034], ["Rh", "4c", 0.1617, 0.25, 0.5695], ["Ge", "4c", 0.2151, 0.25, 0.8951]], "relaxed_in": "r²SCAN", "starting_structure": "a measured one from the Crystallography Open Database"}, "ground_state": {"method": "r²SCAN", "program": "dft", "energy_above_hull_meV_per_atom": 0, "magnetic_order": "none"}, "notes_on_the_results": {"notes": ["No barrier is given for Rh by vacancies, since the lowest path that was found between Rh's own sites needs a hop of 2.81 Å, while Ge's lie 2.47 Å from them, so that a cycle of jumps through those, which isn't tried, may be lower. So DFT had no sound path to calculate. The search ran in the learned potential PET-MAD, in a supercell of 48 atoms that repeats every 9.4 Å, with the crystal's lattice held. The vacancy and its saddles were then relaxed again in a cell of 288 atoms (16.0 Å), whose energies are given. The vacancy is lowest at Rh2. It is 0.08 eV higher at Rh1. Energies are counted from the vacancy's lowest form. The vacancy's lowest hops are one from Rh2 to Rh1, of 2.81 Å, with its saddle at 1.01 eV; one from Rh2 to Rh1, of 2.89 Å in the ac plane, at 1.49 eV; one from Rh2 to Rh1, of 2.84 Å, at 1.53 eV; one from Rh2 to Rh1, of 2.87 Å in the ac plane, at 1.86 eV; one from Rh1 to Rh1, of 2.84 Å in the ac plane, at 1.93 eV. Of 11 candidate hops, 6 were followed to a saddle. The search dropped 1 of the 11 beforehand, for lying over about 5 eV halfway or for sliding to another resting place. As the potential relaxes them, without DFT, the hops that it followed to a saddle cross the crystal along b at 1.01 eV, which fails a check and may be far off. That figure doesn't count as a value. Every barrier, place, length and energy here, but the perfect crystal's, comes from structures that the learned potential relaxed and DFT didn't. Within one search, any second potential only recalculates the energies, with no atom moved, and its figures aren't given here."]}, "run_times": {"this_calculation": ["The learned potential PET-MAD, relaxations and nudged elastic bands for a vacancy's hops, then single points of the smaller cell in PET-OMat (47 atoms, at least 6 paths, minima and saddles relaxed again with 287 atoms): 3.1 min on 16 vCPUs (AMD EPYC)."]}}